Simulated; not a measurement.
{"formula": "CoSi2", "space_group": "Fm-3m", "property": "sound speeds, the Debye temperature, and rough estimates of the thermal conductivity", "method": {"name": "Christoffel's equation for sound, starting from the crystal as relaxed in rVV10", "program": "VASP 6.6.1", "run_in": "rVV10", "by_quantity": ["Debye temperature, longitudinal speed of sound, transverse speed of sound: rVV10, from the elastic constants"], "in_general": "The elastic constants, from strained cells in the ground state's own method, give the speeds and the Debye temperature. Cahill's model gives the conductivity of a glass, and Slack's formula a rough one for the crystal, with no scattering calculated and the anharmonicity guessed from Poisson's ratio. In our test on 51 measured crystals, with r²SCAN's elastic constants, Slack's was typically off by a factor of 2.6, either way. The ground state's own program gives the stresses. Our own scripts fit the elastic constants to them, and apply the published formulas."}, "values": {"longitudinal_sound_speed_of_a_polycrystal_in_km/s": 7.2, "shear_sound_speed_of_a_polycrystal_in_km/s": 3.55, "Debye_mean_of_the_sound_speeds_in_km/s": 3.95, "highest_sound_speed_in_any_direction_in_km/s": 7.61, "lowest_sound_speed_in_any_direction_in_km/s": 2.82, "acoustic_impedance_of_a_polycrystal_in_MRayl": 35.2, "Debye_temperature_from_the_elastic_constants_in_K": 499, "least_lattice_thermal_conductivity_at_300_K_by_Cahill's_model_in_W/(m_K)": 1.16, "lattice_thermal_conductivity_at_300_K_by_Slack's_formula_in_W/(m_K)": null}, "structure": {"cell": {"a": 5.391}, "sites": [["Co", "4a", 0, 0, 0], ["Si", "8c", 0.25, 0.25, 0.25]], "relaxed_in": "rVV10", "starting_structure": "a measured one from the Crystallography Open Database"}, "notes_on_the_results": {"notes": ["Sound, from the elastic constants by VASP's rVV10: in a polycrystal 7.20 km/s lengthwise and 3.55 in shear, from a bulk modulus of 171 GPa, a shear modulus of 61.5 GPa and a density of 4.88 g/cm³. Its acoustic impedance is 35.2 MRayl.", "The three waves' speeds in km/s are 6.76, 4.14 and 4.14 along a. Over all directions they range from 2.82 to 7.61.", "Debye temperature: 499 K, from a mean speed of 3.95 km/s, which is over the single crystal's directions and weights the slowest waves most.", "Cahill's model gives 1.16 W/(m K) at 300 K for the conductivity that its lattice would have as a glass, which is roughly the least that it could have.", "In rVV10 it is a metal, whose electrons carry and scatter heat, so Slack's estimate is left out."]}, "run_times": {"this_calculation": ["The learned potential PET-OMat, finite-difference Hessian to precondition DFT's relaxation, 2 runs (3 atoms): 7 to 10 s each on 4 vCPUs (AMD EPYC).", "VASP, rVV10 relaxation in a fixed cell for the elastic constants, 2 runs (3 atoms, 19×19×19 k-mesh, 3 steps): 2.7 to 4.2 min each on 16 vCPUs (AMD EPYC).", "Together these used 1.9 vCPU-hours."]}}